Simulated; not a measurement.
{"material": "amorphous Si₅₂B₂₅Zr₂₃ oxide", "nominal_atomic_percent": {"B": 8.7, "O": 65.22, "Si": 18.09, "Zr": 8.0}, "how_its_cells_were_made": "The learned potential PET-MAD-S 1.6 cooled 6 melts of about 100 atoms (starting temperature 4300 to 4500 K) at 120 K/ps, with its pressure corrected to DFT's, to 45% of their starting temperature, and then to 300 K in a few ps. VASP, in r²SCAN+rVV10 without spin, then relaxed each glass's atoms and volume at 0 K. Springs kept the hot anions from pairing. So fast a quench leaves more disorder than a real glass has, and the composition may really crystallise or unmix.", "cell": "Number 4 of 6. One cell's values scatter about the glass's.", "atoms_in_the_cell": {"B": 8, "O": 64, "Si": 18, "Zr": 8}, "structure": {"method": "A learned potential's quench, last relaxed in r²SCAN+rVV10 by our DFT code.", "cubic_cell_side_angstrom": 11.027, "positions_angstrom": {"B": [[0.25, 9.23, 5.17], [2.64, 3.6, 0.81], [1.17, 4.23, 6.54], [8.32, 7.42, 9.33], [9.3, 8.69, 2.25], [1.24, 7.86, 10.02], [4.73, 1.72, 4.57], [3.3, 5.34, 3.55]], "O": [[4.49, 5.75, 3.06], [4.18, 0.01, 0.34], [8.75, 8.65, 8.99], [2.11, 5.1, 9.31], [9.18, 10.47, 10.88], [3.31, 9.51, 4.02], [4.1, 9.73, 8.91], [3.74, 10.77, 6.39], [8.32, 0.16, 8.5], [1.33, 3.34, 1.1], [10.38, 3.03, 2.76], [9.55, 0.9, 3.91], [4.28, 7.46, 0.95], [0.6, 8.76, 10.94], [1.11, 1.33, 3.88], [6.7, 9.75, 10.19], [2.57, 7.71, 10.11], [0.44, 7.16, 9.17], [10.51, 9.35, 2.15], [8.15, 9.34, 2.57], [5.72, 5.39, 0.64], [5.88, 9.22, 7.02], [6.5, 7.26, 2.39], [10.01, 9.69, 5.09], [5.52, 9.69, 2.08], [1.98, 9.96, 1.7], [9.54, 2.54, 8.37], [10.89, 0.32, 8.93], [4.95, 4.56, 8.9], [5.27, 7.17, 9.6], [8.16, 2.84, 5.39], [4.14, 2.43, 5.6], [1.29, 7.38, 2.19], [10.87, 5.76, 3.59], [3.49, 2.55, 0.54], [10.06, 2.79, 10.96], [6.23, 2.19, 7.09], [9.32, 7.34, 2.06], [0.7, 5.35, 7.14], [2.46, 6.23, 4.2], [2.34, 3.55, 6.78], [8.99, 5.53, 6.04], [2.9, 4.04, 3.55], [6.44, 6.69, 6.13], [10.93, 0.92, 1.55], [10.14, 0.87, 6.53], [10.44, 4.79, 9.32], [0.53, 7.97, 4.7], [1.27, 9.97, 5.69], [6.33, 8.91, 4.45], [1.89, 0.78, 10.44], [3.07, 4.88, 0.81], [6.05, 1.52, 4.49], [7.96, 6.96, 10.53], [7.95, 3.99, 9.87], [8.53, 5.01, 3.22], [7.8, 0.25, 5.74], [0.47, 3.71, 5.44], [10.25, 5.06, 1.15], [4.02, 1.71, 9.14], [8.03, 6.46, 8.29], [3.83, 1.29, 3.62], [8.25, 8.2, 6.25], [3.36, 8.43, 6.56]], "Si": [[8.21, 10.05, 9.68], [9.37, 0.13, 5.32], [6.64, 8.35, 5.91], [10.78, 1.42, 3.02], [9.46, 3.54, 9.62], [10.78, 3.52, 1.2], [5.23, 6.44, 1.8], [1.06, 6.84, 3.72], [9.7, 0.95, 8.1], [0.91, 8.8, 1.57], [0.69, 5.59, 8.76], [9.65, 5.84, 2.43], [6.64, 8.8, 2.86], [4.33, 9.53, 7.36], [3.39, 1.23, 10.58], [8.02, 6.62, 6.66], [2.85, 9.63, 5.55], [7.06, 1.72, 5.77]], "Zr": [[3.66, 5.95, 10.25], [6.68, 5.5, 9.9], [4.48, 2.96, 7.75], [2.27, 2.67, 4.76], [0.11, 10.99, 10.85], [9.47, 4.13, 4.75], [4.95, 9.0, 10.55], [3.76, 10.63, 2.43]]}}, "density": {"method": "The volume that VASP's r²SCAN+rVV10 gave after the learned potential's quench.", "known_error": "It was 4% from the measured density (root mean square) in 45 oxide glasses and dense films.", "g_per_cm3": 2.91}, "thermal_conductivity": {"method": "Calculated by the harmonic theory of Allen and Feldman, in r²SCAN+rVV10 without spin, by our plane-wave PAW DFT code. That relaxed the cell's atoms again at its volume, to 0.003 eV/Å, and found its force constants by perturbation theory, at 500 eV and Γ. They were interpolated to 4×4×4 wavevectors, with the long-ranged forces of the Born charges. A mode's diffusivity sums its couplings to the others by the heat flux, and we gave that sum's delta function a Gaussian's standard deviation of 1.5 meV, which is four spacings of the lower half of the modes. The modes have Bose–Einstein statistics, and the structure is frozen at every temperature. Anharmonicity, the long free paths of sound waves, any electrons' heat and a film's interfaces are left out.", "known_error": "It usually reads low, and it failed its check on films. For about 55 bulk oxide glasses at room temperature, it gave a median 0.8 of the measured value, and 0.65 to 1.1 for eight in ten. About a quarter of those were measured as diffusivities, which we multiplied by our own heat capacities. For 19 oxide and nitride films the median was 0.8 too, but that range was 0.5 to 1.6, and it predicted the changes between one laboratory's films no better than assuming none. In–Zn and In–Ga–Zn oxides read 0.45 to 0.75, and no oxide of Hf or Zr could be checked. Other temperatures are nearly unchecked, and the cold values can be much lower still, as Si₃N₄'s was at 100 K.", "at_300_k_w_per_m_k": 0.714, "along_x_y_and_z_at_300_k_w_per_m_k": [0.766, 0.67, 0.705], "by_temperature_w_per_m_k": {"100 K": 0.401, "150 K": 0.526, "200 K": 0.609, "250 K": 0.669, "300 K": 0.714, "400 K": 0.778, "500 K": 0.819, "600 K": 0.847}}, "dielectric_response": {"method": "Perturbation theory in r²SCAN+rVV10 by our DFT code, on a shifted 2×2×2 mesh, with the ions' part from the harmonic modes at Γ. One soft mode can dominate that part in a cell.", "known_error": "These weren't themselves checked against measurements. In 356 oxide cells both constants were a median 2% above those of a method in VASP, whose static constant erred by about 25% against measured oxides. That one was 1.6 to 1.8 times too high for five of nine films with much La or Zr, and only 0.4 to 0.6 of the four highest measured constants, those of Nb₂O₅, SrTa₂O₆, LaLuO₃ and a bismuth borate.", "electronic_dielectric_constant": 2.68, "static_dielectric_constant": 6.66, "mean_born_charges_e": {"B": 2.3, "O": -1.81, "Si": 3.37, "Zr": 4.56}}, "run_times": ["r²SCAN+rVV10 relaxation, perturbation theory with a field and Allen–Feldman sums in our DFT code (98 atoms): 425 s on 16 vCPUs (AMD EPYC)."]}